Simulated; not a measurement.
{"step": "Al(CH3)2Cl* + ScCl3* → Al(CH3)2Cl2* + ScCl2*", "face": "Al₃Sc(111)", "about": "Part of a network of reactions for the thermal atomic layer deposition of Al3Sc on itself. The slab was cut from the crystal at rev-vdW-DF2's lattice (a = 4.094 Å), and is 7.3 Å thick, with its lowest 50% of atoms held and Al and Sc outermost. In rev-vdW-DF2 it had the lowest surface energy of 9 endings of 5 low-index faces that aren't polar, each in its smallest cell, at chemical potentials midway between those of the film's equilibria with its two neighbouring solids. In rev-vdW-DF2's tests of this slab with Cl, CO and an adatom, a finer k-mesh than the energies' moved an energy of adsorption by up to 0.03 eV (2.3%), a wider cell (where the site was the same) by 0.04 eV (2.8%), and more held layers by 0.11 eV (7.6%), where the percentages are of those energies' mean size.", "method": "Plane-wave PAW DFT in our DFT code. rev-vdW-DF2 made the structures and vibrations, from starts that learned potentials proposed, and r²SCAN+rVV10, optB88-vdW and RPBE are single points on those structures. optB88-vdW is close kin to rev-vdW-DF2, so their agreement shows little, and RPBE has no dispersion, so it binds large fragments too weakly. A star marks what is adsorbed. Each fragment is alone in its cell on a clean face, where a film that grows is crowded and rough. Energies are electronic, with no zero-point energy unless they say so. The slab is Al48Sc16, with its lowest 32 atoms held, in a cell of 1.16 nm² by 27.5 Å, with a dipole correction. Its k-mesh is 2×2 shifted for structures and 3×3 shifted for energies, which are extrapolated from a Gaussian smearing of 0.2 eV. Each energy had a search for lower electronic states. rev-vdW-DF2's also tested for a magnet, and the other methods have spin only where it found one. Wavenumbers are with the slab held still, so by the reduced mass the stretch of a bond to one of its atoms is too low, by up to about half where that atom is much the lighter. Reactants and products are each at their lowest found, and apart, from runs that aren't among those timed here. For a metal complex that any cycle doses, a whole silane, H2, O2, O3 and N2O, that is only among the forms in which it lands from the gas. Atoms count as bonded within 1.22 times the sum of their covalent radii plus 0.1 Å, and hollows of different stacking aren't told apart.", "search": "The learned potential PET-MAD began 36 scans and 80 guesses with the bonds half made, and refined the lowest. Another learned potential climbed from 32 copies of the lowest tops. DFT tried 3 of the lowest paths, and a lower one may exist. Moves between sites and conformers are taken to be faster than the step. One calculator jumped between all these structures, which is the likely cause of any warning on its trajectory's energy.", "known_errors": ["Against 15 barriers of small molecules on Ru, Rh, Ir and NiAl, derived from measurements (three are those of functionals that match molecular beams, one of them RPBE), the mean absolute error was 0.41 eV (46% of the mean size) in rev-vdW-DF2, 0.50 (55%) in r²SCAN+rVV10, 0.35 (39%) in optB88-vdW and 0.16 (18%) in RPBE. On average rev-vdW-DF2 put the 7 from the gas 0.56 eV (77%) too low, the 5 splittings on the surface 0.29 eV (31%) too low and the 3 recombinations 0.28 eV (22%) too high. In rev-vdW-DF2, 29 differences between them of over 0.2 eV (0.87 on average) were 58% off, and 86% had the right sign. So rev-vdW-DF2 missed our pass mark (0.2 eV and 25%, with differences under 50% off and 85% right in sign). RPBE met it. Trends between faces are barely tested. No measured case had a halogen, a precursor or a large ligand, or was on Mo or a silicide.", "In all 26 whole reactions that were checked against tabulated enthalpies (of metal halides, carbonyls and RuO₄), all four methods put the way from the gaseous precursor to the film too far uphill, by a mean 1.6 to 1.9 eV a molecule (47% to 57% of the mean size). Their spread doesn't show this error, and how it's shared among the steps is unknown.", "A random 162 steps were searched again on PET-MAD alone, about three times as hard and from another seed. In rev-vdW-DF2 its top was over 0.1 eV lower (about 14% of a typical barrier) in 24, and that much higher in 11. Only 10 of the lower ones were converged saddles that lead to the products, and those were at most 0.5 eV lower.", "As a test of the program alone, VASP made r²SCAN+rVV10 single points on the same structures for 1099 steps of smaller fragments without spin. Its barriers differed from our DFT code's by a mean 0.004 eV (0.6% of their mean size), and by at most 0.03."], "outcome": "On the lowest proposed path DFT couldn't converge this step's saddle, so the barrier is only an estimate, which may be too high or too low. The top is no stationary point: DFT relaxed it with its reacting coordinates held where PET-MAD's path was highest, and with springs on any other bond within the adsorbate that was about to part. ", "reaction_energy_eV": {"rev-vdW-DF2": 1.02, "r²SCAN+rVV10": 1.08, "optB88-vdW": 1.0, "RPBE": 0.94, "range": "0.14 eV, 14% of their mean size (0.08 eV without RPBE)", "signs": "agree"}, "in_rev-vdW-DF2": {"apart": {"Al(CH3)2Cl*": "Al to 2 Al and 1 Sc; Cl to 1 Sc", "ScCl3*": "Sc to 3 Al; Cl to 1 Sc (×3)", "Al(CH3)2Cl2*": "Cl to 1 Sc (×2)", "ScCl2*": "Sc to 3 Al and 2 Sc; Cl to 1 Sc (×2)"}, "at_the_top": {"bonds_to_the_slab_Å": {"Cl10–Sc(s)": [2.55], "Sc11–Al(s)": [2.71, 2.92, 2.92], "Sc11–Sc(s)": [3.63, 3.65], "Cl12–Sc(s)": [2.66], "Cl13–Al(s)": [2.62], "Cl14–Sc(s)": [2.63]}, "own_bonds_Å": {"Al1–C2": 1.96, "Al1–C6": 1.95, "Al1–Cl10": 2.31, "Sc11–Cl12": 2.44, "Al1–Cl13": 2.33, "Sc11–Cl14": 2.44}, "bader_charge_e": -0.86, "bader_charges_e": {"Al1": 2.29, "C2": -0.72, "C6": -0.71, "Cl10": -0.82, "Sc11": 1.46, "Cl12": -0.73, "Cl13": -0.88, "Cl14": -0.72}, "work_function_eV": {"clean": 4.43, "with_it": 4.6}, "d_band_centre_of_the_bonded_atoms_when_clean_eV": 1.95, "largest_move_of_a_slab_atom_Å": 0.34, "wavenumbers_cm-1": "3i 31 41 48 58 69 73 80 90 106 111 124 131 140 141 150 162 164 196 215 279 285 311 313 559 592 617 678 698 707 1185 1186 1392 1395 1402 1405 2923 2930 2991 3002 3003 3006", "structure_Å": "Al1 0.00 0.00 3.90; C2 1.37 -1.38 4.08; H3 2.22 -1.05 4.70; H4 0.95 -2.28 4.55; H5 1.78 -1.69 3.10; C6 -0.98 0.88 5.34; H7 -0.31 1.45 6.01; H8 -1.52 0.15 5.96; H9 -1.72 1.60 4.94; Cl10 -1.61 -0.90 2.52; Sc11 4.78 2.18 2.03; Cl12 6.74 3.51 2.65; Cl13 0.85 1.72 2.58; Cl14 4.59 -0.18 2.62; Sc(s) -1.37 -0.96 -0.02; Sc(s) 7.27 4.02 0.10; Sc(s) 4.44 -0.86 0.08; Al(s) 4.38 4.11 -0.12; Al(s) 5.94 1.54 -0.33; Al(s) 3.00 1.62 -0.21; Al(s) 0.08 1.59 0.08"}}, "notes": ["Al(CH3)2Cl* is taken as it lands from the gas, with no full bond from its Al to the slab. A form with one may be much lower, and may be the one in which it lands on another face."], "run_times": ["a search for a fragment's poses with the learned potential PET-MAD (74 atoms): 777 s on 16 vCPUs (AMD EPYC).", "a search for a step's saddles with the learned potential PET-MAD (78 atoms): 5,328 s on 16 vCPUs (AMD EPYC).", "rev-vdW-DF2 search for a saddle and its ends in our DFT code, with the learned potential PET-MAD choosing the steps (78 atoms): 786 s on 16 vCPUs (AMD EPYC).", "rev-vdW-DF2 relaxation of a slab in our DFT code (64 atoms): 17 s on 16 vCPUs (AMD EPYC).", "rev-vdW-DF2 single point on a slab in our DFT code, with a search for lower electronic states, 3 runs (64 to 78 atoms): 16 to 193 s each on 16 vCPUs (AMD EPYC).", "r²SCAN+rVV10 single point on a slab in our DFT code, with a search for lower electronic states, 2 runs (64 to 78 atoms): 87 to 155 s each on 16 vCPUs (AMD EPYC).", "optB88-vdW single point on a slab in our DFT code, with a search for lower electronic states, 2 runs (64 to 78 atoms): 23 to 73 s each on 16 vCPUs (AMD EPYC, Intel Xeon).", "RPBE single point on a slab in our DFT code, with a search for lower electronic states, 2 runs (64 to 78 atoms): 19 to 42 s each on 16 vCPUs (AMD EPYC).", "searches for saddles and their ends with a learned potential, and not DFT (78 atoms): 38 s on one shared H100.", "rev-vdW-DF2 force constants of an adsorbate by finite differences in our DFT code, 3 runs (78 atoms): 220 to 391 s each on 16 vCPUs (AMD EPYC)."]}